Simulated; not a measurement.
{"formula": "Y8RuGa2", "space_group": "C2/m", "property": "magnetic ground state among collinear orders", "method": {"name": "r²SCAN", "program": "dft", "known_error": "On metals with no moment on V to Ni or in an f shell in our tests, it told rightly whether a magnet has a net moment or is an antiferromagnet in 4 of 7, gave moments to 7 of 18 that have no magnetic order, and made weak magnets' moments several times too large. Its competing phases and elements may have used any of our builds. Put on one zero, their energies agreed within 0.13 meV per atom in nine of ten, but about one magnetic run in fifty ended in another state."}, "notes": ["The moments are spins alone, and a site's is that within a sphere whose radius is about 0.4 of its atom's shortest bond.", "A label such as Y2 counts that element's sites, in the structure's order.", "The polarisation is averaged over about 0.1 eV."], "caution": "Some of these results are doubtful; see the notes after them.", "structure": {"cell": {"a": 18.289, "b": 4.985, "c": 6.653, "beta": 104.05}, "sites": [["Y", "4i", 0.0879, 0, 0.4467], ["Y", "4i", 0.1542, 0, 0.9728], ["Y", "4i", 0.2928, 0, 0.6813], ["Y", "4i", 0.4748, 0, 0.2106], ["Ru", "2a", 0, 0, 0], ["Ga", "4i", 0.3135, 0, 0.256]], "relaxed_in": "r²SCAN", "starting_structure": "a calculated one from the Alexandria database"}, "values": {"magnetic_order": "ferromagnetic", "kind_of_order_is_decided_in_this_method": false, "net_moment_μB_per_formula_unit": 1.23, "magnetisation_T": 0.049, "site_moments_μB": {"Y2": 0.09, "Y3": 0.11}, "spin_polarisation_at_fermi_level_percent": 14, "list_of_orders": [{"order": "parallel spins", "energy_meV_per_magnetic_atom": 0}, {"order": "no moments", "energy_meV_per_magnetic_atom": 6.4}]}, "ground_state": {"method": "r²SCAN", "program": "dft", "energy_above_hull_meV_per_atom": 76}, "notes_on_the_results": {"notes": ["By their coarse meshes of k-points, the list's energies can be several meV off.", "The magnetic order is undecided, since the lowest states are too close to rank with confidence. One of them has no moments, and the values are for another. DFT often gives a metal weak moments that the real one lacks, so this one's may not be real.", "No state is clearly lower than this one, of those found from seven collinear starts. The list's distances and energies, per magnetic atom, are from rougher runs with fewer k-points, on the structure relaxed from parallel spins. With the two compared states relaxed and with the full k-points, the best other state lies 4.0 meV per magnetic atom higher. One rougher run, whose opposed spins are slight within the atomic spheres, ended 0.7 meV per magnetic atom above parallel spins, and isn't counted among the other states. The atoms that count as magnetic here are half of the Y."]}}